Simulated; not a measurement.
{"formula": "TbScO3", "space_group": "Pnma", "property": "relaxed structure and formation energy", "method": {"name": "r²SCAN", "program": "our DFT code", "known_error": "On compounds of trivalent lanthanides with 4f in the core in our tests, it missed measured volumes by 1.5% and five formation enthalpies by 0.1 eV per atom on average. Its competing phases and elements may have used any of our builds. Put on one zero, their energies agreed within 0.13 meV per atom in nine of ten, but about one magnetic run in fifty ended in another state."}, "notes": ["A learned potential took the relaxation's first steps, and DFT finished it. No distortion of lower symmetry was looked for, except any that an order of spins or orbitals brings, so the crystal may be unstable against one.", "The hull is built from a list of measured and predicted phases of these elements, in the same method. Most of those were relaxed by a learned potential and then loosely by DFT, which in a few left the potential's cell as it was.", "A label such as O1 counts that element's sites, in the structure's order.", "Tb is calculated as trivalent, with its 4f electrons held in the core, so their moment and levels are left out. Its PAW file is pslibrary's, regenerated with an added f projector that was set by agreement with VASP.", "Holding 4f in the core leaves false steps in formation energy from one lanthanide to the next. In our tests against measurement, and relative to La₂O₃, the sesquioxides in plain r²SCAN are bound too weakly by 0.4 eV for each Pr, 0.25 for Nd and 0.1 for Sm, and too strongly by up to 0.1 for Tb to Er and 0.2 for Tm. Gd's and Lu's, with 4f in the valence, are 0.15 and 0.2 too weak on that scale. The steps are smaller in alloys. The energy above the hull mostly cancels these steps. A frozen 4f shell overstates the lanthanides' contraction. In our r²SCAN tests against measured cells, insulators' volumes were typically 2% too large with Pr or Nd and 1 to 2% too small with Dy to Tm, against 0.5% too large with Y, La or Lu. Tb's filled 4f level can really lie above the anions' bands, and narrow the gap greatly. Tb₂O₃'s measured optical gap is 3.8 eV (quoted by Gillen et al., arXiv:1208.0503), while in our test HSE06 gave 5.1 with Tb's 4f shell frozen.", "The gap in r²SCAN is usually too narrow, unless a real 4f level lies inside it."], "structure": {"cell": {"a": 5.726, "b": 7.915, "c": 5.434}, "sites": [["Tb", "4c", 0.063, 0.25, 0.4802], ["Sc", "4a", 0, 0, 0], ["O", "4c", 0.4464, 0.25, 0.627], ["O", "8d", 0.1945, 0.5664, 0.6919]], "relaxed_in": "r²SCAN", "before_relaxation": {"source": "a measured one from the Crystallography Open Database", "space_group": "Pnma", "cell": {"a": 5.729, "b": 7.917, "c": 5.465}, "sites": [["Tb", "4c", 0.0595, 0.25, 0.4836], ["Sc", "4a", 0, 0, 0], ["O", "4c", 0.4449, 0.25, 0.6202], ["O", "8d", 0.2007, 0.5564, 0.6918]]}}, "values": {"formation_energy_eV_per_atom": -3.867, "energy_above_hull_meV_per_atom": 4, "band_gap_eV": 5.07, "gap_is_direct": true, "least_direct_gap_eV": 5.07, "density_g_per_cm3": 6.79, "volume_Å3_per_atom": 12.31, "magnetic_order_without_4f_moments": "none", "dimensions_of_bonding": 3, "is_polar": false, "nearest_neighbours_Å": {"Sc–O": 2.08, "Tb–O": 2.24}, "neighbours": {"Tb": "8 O (6 at 2.24 to 2.55 and 2 at 2.86 Å) [1 more O at 3.37 Å]", "Sc": "6 O (2 at 2.08, 2 at 2.10 and 2 at 2.12 Å) [ScO₆ octahedron]", "O1": "2 Sc at 2.12 Å and 2 Tb at 2.24 and 2.34 Å", "O2": "2 Sc at 2.08 and 2.10 Å and 3 Tb (1 at 2.27, 1 at 2.55 and 1 at 2.86 Å)"}, "shortest_distances_of_other_pairs_Å": {"Tb–Sc": 3.19, "Tb–Tb": 3.8, "Sc–Sc": 3.95}, "lowest_mixture_of_other_formulas": [{"formula": "Tb3ScO6", "space_group": "R-3", "share_of_atoms": 0.667, "formation_energy_eV_per_atom": -3.878, "structure_is_by_analogy": true}, {"formula": "Sc2O3", "space_group": "Ia-3", "share_of_atoms": 0.333, "formation_energy_eV_per_atom": -3.857, "structure_is_from": "the Materials Project"}], "energy_above_that_mixture_meV_per_atom": 4}, "measured": ["Measured at an unlisted temperature: a = 5.729 Å, b = 7.917 Å and c = 5.465 Å (Liferovich and Mitchell, Journal of Solid State Chemistry 177, 2188, 2004; COD 1534045). The relaxed volume is 0.6% smaller. In the measured cell, the relaxed fractional coordinates put every atom within 0.09 Å of its measured place.", "The measured optical gap is 5.61 eV, extrapolated as a direct edge, at an unstated temperature, by spectroscopic ellipsometry, on a film, taken here to be of the form with space group Pnma (Christen et al., Applied Physics Letters, 2006). The calculation holds the 4f electrons of Tb in the core, and so leaves out their levels, which may set a measured gap.", "The measured magnetic order is antiferromagnetic, down to 0.1 K, by magnetisation and specific heat, on a single crystal (Zhao et al., arXiv:2303.10578, 2023). The calculation holds the 4f electrons of Tb in the core, and so leaves out their moments.", "The measured Néel temperature is 2.53 K, by magnetisation and specific heat, on a single crystal (Zhao et al., arXiv:2303.10578, 2023). The calculation holds the 4f electrons of Tb in the core, and so leaves out their moments.", "The measured direction of the moments is perpendicular to the 7.92 Å axis, at ±48° to the 5.47 Å axis, at 2 K, by angle-dependent magnetisation, on a single crystal (Zhao et al., arXiv:2303.10578, 2023). The calculation holds the 4f electrons of Tb in the core, and so leaves out their moments.", "The measured melting point is 2368 K, by differential thermal analysis (Uecker et al., Acta Physica Polonica A, 2013).", "The measured electronic permittivity is 4.2, at or above room temperature, by infrared reflectivity, on a single crystal (Kamba et al., arXiv:1208.2119, 2012).", "A real order can be non-collinear, or repeat over a longer distance than any of the few arrangements that are calculated.", "Measured: volume 12.39 Å³/atom (diffraction)."], "notes_on_the_results": {"notes": ["Through its 8 O, Tb shares faces with 2 Sc, edges with 4 Tb and 4 Sc, and corners with 6 Tb and 2 Sc. Through its 6 O, Sc shares faces with 2 Tb, edges with 4 Tb, and corners with 2 Tb and 6 Sc (Sc–O–Sc 138 to 141°).", "The formation energy is relative to hcp Tb (taken without spin, though weak 5d moments would lower that metal by about 20 meV per atom in r²SCAN with 4f frozen), hcp Sc (ferromagnetic in r²SCAN, unlike the real metal; the moments lower that metal by about 40 meV per Sc atom) and O₂ molecules.", "Only estimates put some other structures of this formula higher, so one may still be lower. They rest partly on a stored DFT result in VASP's r²SCAN, shifted by a fit to the scale of our DFT code's r²SCAN, and partly on a structure that a learned potential relaxed, and DFT didn't. The nearest are in space groups P6_3cm and P6_3/mmc, and are estimated to lie about 20 and 30 meV per atom higher.", "The relaxed crystal is itself among the listed phases, one from the Materials Project, and the Materials Project or the COD lists a sample in its space group.", "No moments survive from a start with parallel spins.", "The band gap is direct, at Γ."]}, "run_times": {"relaxation_and_ground_state": ["Our DFT code, r²SCAN single point, 2 runs (20 atoms): 18 s (150 k-points) and 19 s (36 k-points, spin-polarised) on 4 vCPUs (AMD EPYC).", "Our DFT code, r²SCAN relaxation (20 atoms, 36 k-points, 6 steps): 21 s on 4 vCPUs (AMD EPYC).", "Our DFT code, r²SCAN single point with band energies (20 atoms, 36 k-points, bands at 70 k-points): 13 s on 16 vCPUs (AMD EPYC).", "Our DFT code, r²SCAN single point with band energies (20 atoms, 36 k-points, bands at 4 k-points): 13 s on 4 vCPUs (AMD EPYC).", "Together these used 8.2 vCPU-minutes."]}}